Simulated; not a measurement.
{"formula": "Cr2S2ICl", "space_group": "Pmm2", "property": "refractive index and optical absorption", "method": {"name": "r²SCAN+rVV10 by independent particles, moved to HSE06's gap, without excitons, local fields, phonons or spin–orbit coupling", "program": "dft", "known_error": "We have no test on magnets, and in our tests on 54 other crystals with direct gaps over 1.2 eV, it missed the refractive index measured below the gap by 3% on average."}, "notes": ["In a magnet one shift for all transitions is crude, and those within an ion's own shell, which colour many such crystals, are missing. Local fields would lower the index and the absorption most for light polarised perpendicular to its layers. In our tests on four layered semiconductors, that index less the one within the layers was 0.2 to 0.6 too high, so a large birefringence may be half the real one, and a small one many times too small or of the wrong sign. If p, d or f levels of I form a band edge, spin–orbit coupling mixes them, which can brighten a weak or forbidden transition, though not one that parity forbids, and can shrink the spread between polarisations.", "Spin–orbit coupling, which is left out, narrows the band gap by an estimated 0.11 eV, and may move the onsets by as much.", "The onsets share the error of HSE06's gap. In our tests on 44 magnetic insulators of 3d metals, HSE06 missed the measured gap, mostly an edge of absorption, by 0.7 eV on average, and was usually too wide.", "Coordinates of k are in the reciprocal axes of the conventional cell.", "The remaining notes are on the crystal's structure and ground state.", "Without a U, the gap in r²SCAN+rVV10 of a compound with moments on an open d shell can be several times too narrow.", "With spin–orbit coupling a gap in r²SCAN+rVV10 is usually too narrow, so it needn't be nearer the real one than the gap without.", "r²SCAN+rVV10 can choose the wrong magnetic order, or give one to a crystal that really has none."], "caution": "Some of these results are doubtful; see the notes after them.", "structure": {"cell": {"a": 3.562, "b": 4.737, "c": 8.099}, "sites": [["Cr", "1a", 0, 0, 0], ["Cr", "1d", 0.5, 0.5, 0.2487], ["S", "1b", 0, 0.5, 0.0509], ["S", "1c", 0.5, 0, 0.1986], ["I", "1b", 0, 0.5, 0.496], ["Cl", "1c", 0.5, 0, 0.8025]], "relaxed_in": "r²SCAN+rVV10", "starting_structure": "a calculated one, made by putting other elements into a structure from the Materials Project or the Crystallography Open Database and relaxing it with the learned potential PET-OMat"}, "values": {"refractive_index_at_long_wavelengths": 2.74, "electronic_permittivity": 7.52, "refractive_index_at_589_nm": 2.98, "refractive_index_at_589_nm_by_polarisation": {"along a": 3.1, "along b": 3.24, "along c": 2.79}, "birefringence_at_long_wavelengths": 0.468, "birefringence_at_589_nm": 0.448, "abbe_number": null, "onset_of_direct_absorption_at_1_per_μm_eV": 1.48, "onset_above_band_gap_eV": 0.07, "onset_of_direct_absorption_at_10_per_μm_eV": 1.71, "direct_absorption_at_589_nm_per_μm": 13, "efficiency_of_an_ideal_solar_cell_0.5_μm_thick_by_direct_absorption_percent": 30.4}, "ground_state": {"method": "r²SCAN+rVV10", "program": "dft", "energy_above_hull_meV_per_atom": 16, "magnetic_order": "ferromagnetic", "kind_of_order_is_decided_in_this_method": false}, "notes_on_the_results": {"notes": ["Every transition is moved up by 0.61 eV, which makes the least direct gap 1.43 eV, as in HSE06. The band gap in HSE06 is 1.40 eV, and without phonons nothing is absorbed between the two.", "The transition across r²SCAN+rVV10's least direct gap, at the zone-boundary point k = (0, 0, 0.5), is weak: its Kane energy 2|p|²/m is 0.21 eV, as a mean over polarisations (0.00 along a, 0.64 along b and 0.00 along c). The first transition at that point whose mean Kane energy is 1 eV or more lies 0.58 eV higher.", "Some polarisation reaches 1 per μm at 1.44 eV, and at 2.18 eV all of them do, a spread of 0.73 eV. By axis, it is first reached at 1.72 eV along a, 1.44 eV along b and 2.18 eV along c.", "Up to 8 eV, the mean ε₂, smoothed by 0.1 eV, has peaks of 3.1 at 1.8 eV, 3.3 at 2.2 eV and 8.9 at 4.4 eV.", "Light of 589 nm lies above the direct gap, so the index there is the real part of a complex one, which we haven't tested and which can change fast with the wavelength. The mean index rises by 0.2429 from 656 to 486 nm, for an Abbe number of 8.1, which doesn't count, since the crystal absorbs at or near those wavelengths.", "Sunlight (AM1.5G) offers 32.7 mA/cm² above the band gap of 1.40 eV, of which a film 500 nm thick on a mirror, with no reflection at its front, absorbs 29.9. With only the radiative loss of a perfect absorber with that gap, a film's efficiency would be 30.4%.", "The remaining notes are on the crystal's structure and ground state.", "The magnetic order is undecided, since the lowest states are too close to rank with confidence."]}, "run_times": {"this_property": ["HSE06 single point with band energies (6 atoms, 64 k-points, bands at 3 k-points, spin-polarised): 29 s on 16 vCPUs (Intel Xeon).", "r²SCAN+rVV10 single point with independent-particle optics (6 atoms, 288 k-points, 144-point k-mesh for the optics, 72 bands, k·p interpolation between the k-points, spin-polarised): 3.3 min on 4 vCPUs (Intel Xeon).", "r²SCAN+rVV10 single point with independent-particle optics (6 atoms, 288 k-points, 1 k-point for the optics, 20 empty bands, spin-polarised): 2.5 min on 4 vCPUs (Intel Xeon).", "Together these used 31 vCPU-minutes."]}}